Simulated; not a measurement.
{"formula": "TlNF", "space_group": "P2_1/c", "property": "refractive index and optical absorption", "method": {"name": "r²SCAN+rVV10 by independent particles, moved to HSE06's gap, without excitons, local fields, phonons or spin–orbit coupling", "program": "dft", "known_error": "In our tests on 54 crystals with direct gaps over 1.2 eV, it missed the refractive index measured below the gap by 3% on average, while Abbe numbers were about a quarter too high, and absorption near the edge was often only half the measured."}, "notes": ["Local fields would lower the index and the absorption most for light polarised perpendicular to its layers. In our tests on four layered semiconductors, that index less the one within the layers was 0.2 to 0.6 too high, so a large birefringence may be half the real one, and a small one many times too small or of the wrong sign.", "The onsets rest on HSE06's gap, which is too narrow in such halides, and leave out excitons, which lower a real edge and so take back part of that error. In our tests on five, that gap lay from 1.5 eV under the measured edge of absorption to 0.3 above it.", "In our tests on five halides of Tl or Pb, HSE06's gap with the coupling was 0.4 to 1.0 eV narrower than the measured one.", "The remaining notes are on the crystal's structure and ground state.", "Without spin–orbit coupling, the gap in r²SCAN+rVV10 of a halide of Tl or Pb is typically about 10% too narrow."], "caution": "Some of these results are doubtful; see the notes after them.", "values": {"refractive_index_at_long_wavelengths": 1.81, "electronic_permittivity": 3.27, "refractive_index_at_589_nm": 1.86, "refractive_index_at_589_nm_by_polarisation": {"at 4° from a": 1.79, "along b": 1.89, "nearly perpendicular to the ab plane": 1.91}, "birefringence_at_long_wavelengths": 0.104, "birefringence_at_589_nm": 0.121, "abbe_number": 21, "onset_of_direct_absorption_at_1_per_μm_eV": 4.38, "onset_above_band_gap_eV": 0.07, "onset_of_direct_absorption_at_10_per_μm_eV": 4.5, "direct_absorption_at_589_nm_per_μm": 0, "efficiency_of_an_ideal_solar_cell_0.5_μm_thick_by_direct_absorption_percent": 0.0}, "structure": {"cell": {"a": 9.844, "b": 3.642, "c": 7.285, "beta": 100.04}, "sites": [["Tl", "4e", 0.1645, 0.2504, 0.164], ["N", "4e", 0.4791, 0.5878, 0.9408], ["F", "4e", 0.0849, 0.7501, 0.3947]], "relaxed_in": "r²SCAN+rVV10", "starting_structure": "a calculated one from the Alexandria database"}, "ground_state": {"method": "r²SCAN+rVV10", "program": "dft", "energy_above_hull_meV_per_atom": 25, "magnetic_order": "none"}, "notes_on_the_results": {"notes": ["Every transition is moved up by 0.72 eV, which makes the least direct gap 4.38 eV, as in HSE06. The band gap in HSE06 is 4.30 eV, and without phonons nothing is absorbed between the two.", "The transition across r²SCAN+rVV10's least direct gap, at Γ, is allowed: its Kane energy 2|p|²/m is 2.06 eV, as a mean over polarisations.", "The polarisations' onsets lie close together: their spread, from where one reaches 1 per μm to where all do, is 0.07 eV.", "Up to 11 eV, the mean ε₂, smoothed by 0.1 eV, has 5 peaks, of which the lowest in energy and the most prominent are 2.7 at 4.7 eV, 3.6 at 6.6 eV, 3.2 at 9.5 eV and 3.6 at 10.6 eV.", "Spin–orbit coupling, which is left out, narrows the least direct gap by 0.11 eV, and may move the onsets by as much."]}, "run_times": {"this_property": ["HSE06 single point with band energies (12 atoms, 30 k-points, bands at 11 k-points): 11 s on 16 vCPUs (AMD EPYC).", "r²SCAN+rVV10 single point with independent-particle optics (12 atoms, 72 k-points, 99 bands, k·p interpolation between the k-points): 82 s on 4 vCPUs (Intel Xeon).", "r²SCAN+rVV10 single point with independent-particle optics (12 atoms, 72 k-points, 1 k-point for the optics, 26 empty bands): 37 s on 4 vCPUs (Intel Xeon).", "Together these used 11 vCPU-minutes."]}}